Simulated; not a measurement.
{"defect": "La in place of Zr", "place": "2.9 Å from the electrode's outer plane at interface 2", "stack": "orthorhombic Hf₀.₅Zr₀.₅O₂ between TiN(111) electrodes with 5.6 more O per nm²", "series": ["La in place of the oxide's cation, in a stack of orthorhombic Hf₀.₅Zr₀.₅O₂ between TiN(111) electrodes with 5.6 more O per nm², by its depth", "Impurities in place of the oxide's cation at interface 2, in a stack of orthorhombic Hf₀.₅Zr₀.₅O₂ between TiN(111) electrodes with 5.6 more O per nm², by the element", "La in place of the oxide's cation at the interface, for orthorhombic Hf₀.₅Zr₀.₅O₂ between electrodes, by the electrode"], "model": "The clean cell has 374 atoms and an area of 160 Å², with sides of 15.2 and 10.5 Å. It repeats the electrode and the oxide with no vacuum, so it's a shorted capacitor with two interfaces, whose outer planes of metal are 18.1 Å apart. The electrode is 7 atomic planes of rock-salt TiN(111), ending in Ti. It's strained by +1.6% and +1.3% in the plane, to fit the oxide, which has r²SCAN's lattice. The oxide has 9 O atoms beyond its formula for each interface. Its interior is polarised across the layers, from interface 2 towards interface 1, and its planes of Hf and Zr alternate. From interface 1 to 2, its planes of 12 cations have 20, 24, 25, 24, 24, 24 and 21 O atoms before, between and after them. The oxide's first layer at interface 1 is polarised the other way, which makes a head-to-head wall about 5 Å in, with an extra O atom. The learned potential PET-MAD annealed its faces from 2200 K, with springs that kept the electrode whole and the layers from mixing. r²SCAN took the lowest of 3 such stacks, tried 14 local disturbances on it (none of the last round lowered it by over 0.06 eV), and relaxed its atoms and period. It is one model, and a real interface has many structures. The Zr atoms at the head-to-head wall can trap electrons, which then count in the charge state of a defect beside them.", "method": "Plane-wave PAW DFT, with waves that fade out about a cutoff of 510 eV and end at 561, a shifted 2×2×1 k-mesh and 0.2 eV of Gaussian smearing, extrapolated to none. The meta-GGA r²SCAN relaxed all the atoms. The screened hybrid HSE06, the meta-GGA LAK and the GGA PBEsol are single points on its structures. Each functional's last run had a search for lower electronic states, and a free spin unless a note says otherwise. A hybrid gives the oxide the widest gap of these, and is the least suited to the metal. The learned potential PET-MAD relaxed 12 starts at this site. r²SCAN relaxed 1 of the resulting forms. Before r²SCAN's lowest form was chosen, another learned potential relaxed 64 distortions of the best so far, which gave no new form to try. The lattice is the clean stack's. Every formation energy includes r²SCAN's step to a 4×4×1 mesh, which is +0.01 eV. The oxide's band edges are its bulk's in the same functional, lined up by the potential at its inner atoms. The cell is neutral, so any charge on the defect comes from the electrodes, whose Fermi level sets it. Every value is for this cell's 6.3 × 10¹³ defects per cm², with no correction to a lone defect. Inside the oxide that density favours smaller charges, lowers a positive defect's levels and raises a negative one's. No value has vibrations or temperature.", "known_errors": "Against 10 measured barriers for electrons, in stacks with stoichiometric interfaces, HSE06 was 1.34 eV off on average (42% of their size), mostly too low. That failed our check, as it did no better between like cases than predicting no change. Against 8 measured barriers for electrons, in stacks with oxidised interfaces, HSE06 was 0.80 eV off on average (25% of their size), mostly too low. That failed our check, as it did no better between like cases than predicting no change. A defect's shift of the barrier had the measured sign in 9 of 9 cases in HSE06, as a median over sites, though 7 of those medians were under 0.1 eV. No formation energy or size of a shift was checked. Where this model's barriers differ from a real gate's, a defect inside the oxide can take another charge there, and its energy differs by about its charge times that. In r²SCAN, doubling the cell's area (at one k-point) lowered the formation energies of charged defects inside the oxide by 0.07 to 0.21 eV in HfO₂ (four cases, averaging 3.5% of their mean size) and by 0.4 to 0.5 eV in SiO₂ (three, 23%). It moved two in amorphous Al₂O₃ by −0.1 and +0.7 eV, the second of which had rebuilt the small cell's glass, and two at an interface by up to 0.06 eV. A harder search, from other random starts, agreed within 0.02 eV in 22 of 23 sampled cases, and lowered one O vacancy in a glass by 1.4 eV (23%). Both used only PET-MAD. Further starts from another learned potential lowered 5 of 50 cases by over 0.1 eV, by a median of 0.4 eV (19%) and up to 4.8, and the method says whether this case had those. No search annealed, so a lower form can still be missed, above all in a glass.", "notes": ["In LAK, r²SCAN and PBEsol the oxide's inner atoms hold a little charge at the Fermi level, in the tails of the electrode's states or in states of their own.", "The clean oxide has filled states of its own in its gap, 1.1 eV under the Fermi level in r²SCAN.", "With a free spin HSE06 makes a false magnet of this electrode (0.19 μB on its average atom), so its values here have no spin."], "conventions": "A formation energy exchanges atoms with double hcp La and hcp Zr. A solid element has its r²SCAN structure and no spin, and a hybrid's energy for a metal is a doubtful zero. Edges and peaks count from the Fermi level, and the near atoms' places from the defect, with z rising through the oxide from interface 1 to 2. The barrier runs from the Fermi level to the oxide's conduction edge. The bands' shift fades towards a far electrode because the two are shorted. The barrier's shift follows that of the bands back to the nearer interface, and a positive one raises the electrode's effective work function. A peak is one in the density of Kohn–Sham states on the oxide's atoms near the defect, between −5 and +2.8 eV, and isn't a charge transition level. An orbital of both spins that lay wholly on those atoms would count as two states.", "the_site_in_the_clean_stack_in_r²SCAN": [{"atom": "Zr342", "bonds_angstrom": ["O 1.99", "O 2.03", "O 2.07", "O 2.14", "O 2.26", "O 2.35"], "bader_charge": 2.63}], "formation_energy_eV": {"HSE06": -0.51, "LAK": -0.2, "r²SCAN": -0.42, "PBEsol": -0.58}, "electron_barrier_of_the_clean_interface_eV": {"HSE06": 0.96, "LAK": 0.74, "r²SCAN": 0.75, "PBEsol": 0.64}, "shift_of_that_barrier_eV": {"HSE06": 0.16, "LAK": 0.13, "r²SCAN": 0.14, "PBEsol": 0.12}, "agreement_of_the_functionals": {"formation_energy": "the same sign in all, with a spread of 0.38 eV, or 89% of its mean size", "shift_of_the_barrier": "the same sign in all, with a spread of 0.04 eV, or 29% of its mean size"}, "relaxed_structure": {"r²SCAN": {"bonds_angstrom": {"La375": {"O368": 2.25, "O330": 2.26, "O316": 2.36, "O329": 2.38, "O319": 2.44, "O355": 2.48, "O348": 2.96}}, "new_bonds_between_host_atoms_angstrom": {"Hf305–O330": 2.63}, "largest_move_of_a_host_atom_angstrom": {"within 5 Å": 0.33, "beyond": 0.09}, "near_atoms_angstrom": {"La375": [0.0, 0.0, 0.0], "O368": [0.55, 1.1, 1.88], "O330": [1.58, -1.11, -1.16], "O316": [-1.52, 1.25, -1.29], "O329": [1.13, 1.86, -0.98], "O319": [-1.19, -1.66, -1.33], "O355": [-1.1, -1.56, 1.58], "O348": [2.01, -1.48, 1.59], "Ti15": [0.58, -0.64, 2.96], "O351": [-2.41, 1.3, 1.57], "Hf303": [-2.37, -0.2, -2.56], "Hf306": [0.02, 2.45, -2.56], "Zr337": [-2.51, -2.54, 0.06], "O294": [1.05, 0.71, -3.38], "O326": [-3.42, -0.83, -0.86], "Ti12": [-0.95, 2.07, 2.89], "Zr339": [-2.46, 2.78, 0.02]}}}, "electrons": {"HSE06": {"oxide_edges_nearest_the_defect_in_the_clean_stack_eV": {"valence": -4.64, "conduction": 0.92}, "those_edges_as_the_layer_of_defects_shifts_them_eV": {"valence": -4.56, "conduction": 1.01}, "peaks_that_it_adds_in_that_gap": "none found", "bader_electrons_gained_by_the_electrode": -0.41, "bader_charges": {"La375": 2.17, "O368": -1.37, "O330": -1.37, "O316": -1.39, "O329": -1.36, "O319": -1.38, "O355": -1.44}, "their_changes_from_the_clean_stack": {"O368": 0.01, "O330": -0.02, "O316": -0.01, "O329": 0.0, "O319": 0.02, "O355": 0.02}, "shift_of_the_oxide's_bands_eV_by_distance_from_that_interface": {"4 Å": 0.11, "7 Å": 0.11, "9 Å": 0.11, "12 Å": 0.08, "15 Å": 0.05}}, "LAK": {"oxide_edges_nearest_the_defect_in_the_clean_stack_eV": {"valence": -3.87, "conduction": 0.71}, "those_edges_as_the_layer_of_defects_shifts_them_eV": {"valence": -3.8, "conduction": 0.78}, "peaks_that_it_adds_in_that_gap": "none found", "bader_electrons_gained_by_the_electrode": -0.39, "bader_charges": {"La375": 2.15, "O368": -1.36, "O330": -1.36, "O316": -1.39, "O329": -1.35, "O319": -1.37, "O355": -1.43}, "their_changes_from_the_clean_stack": {"O368": 0.01, "O330": -0.02, "O316": -0.01, "O329": 0.01, "O319": 0.02, "O355": 0.02}, "spin_on_the_near_atoms_muB": 0.0, "shift_of_the_oxide's_bands_eV_by_distance_from_that_interface": {"4 Å": 0.09, "7 Å": 0.09, "9 Å": 0.08, "12 Å": 0.06, "15 Å": 0.03}}, "r²SCAN": {"oxide_edges_nearest_the_defect_in_the_clean_stack_eV": {"valence": -3.74, "conduction": 0.71}, "those_edges_as_the_layer_of_defects_shifts_them_eV": {"valence": -3.67, "conduction": 0.78}, "peaks_that_it_adds_in_that_gap": "none found", "bader_electrons_gained_by_the_electrode": -0.37, "bader_charges": {"La375": 2.12, "O368": -1.34, "O330": -1.34, "O316": -1.37, "O329": -1.33, "O319": -1.35, "O355": -1.41}, "their_changes_from_the_clean_stack": {"O368": 0.02, "O330": -0.02, "O316": 0.0, "O329": 0.0, "O319": 0.02, "O355": 0.02}, "spin_on_the_near_atoms_muB": 0.0, "shift_of_the_oxide's_bands_eV_by_distance_from_that_interface": {"4 Å": 0.09, "7 Å": 0.09, "9 Å": 0.08, "12 Å": 0.06, "15 Å": 0.04}}, "PBEsol": {"oxide_edges_nearest_the_defect_in_the_clean_stack_eV": {"valence": -3.27, "conduction": 0.6}, "those_edges_as_the_layer_of_defects_shifts_them_eV": {"valence": -3.21, "conduction": 0.67}, "peaks_that_it_adds_in_that_gap": "none found", "bader_electrons_gained_by_the_electrode": -0.34, "bader_charges": {"La375": 2.04, "O368": -1.28, "O330": -1.29, "O316": -1.31, "O329": -1.28, "O319": -1.3, "O355": -1.35}, "their_changes_from_the_clean_stack": {"O368": 0.02, "O330": -0.02, "O316": 0.0, "O329": 0.0, "O319": 0.02, "O355": 0.02}, "spin_on_the_near_atoms_muB": 0.0, "shift_of_the_oxide's_bands_eV_by_distance_from_that_interface": {"4 Å": 0.07, "7 Å": 0.08, "9 Å": 0.07, "12 Å": 0.05, "15 Å": 0.03}}}, "run_times": ["search of the defect's forms with the learned potential PET-MAD (374 atoms): 220 s on 16 vCPUs (AMD EPYC).", "relaxation with r²SCAN, 2 runs (374 atoms): 123 to 939 s each on 32 vCPUs (AMD EPYC, AMD EPYC 9755).", "single point with r²SCAN, 4 runs (374 atoms): 581 to 1,505 s each on 32 vCPUs (AMD EPYC).", "relaxations with a learned potential, and not DFT (374 atoms): 13 s on one shared H100.", "single point with HSE06, 2 runs (374 atoms): 148 to 2,319 s each on one H200.", "run in the DFT code that needed a larger machine (374 atoms): 1,970 s on 60 vCPUs (Intel Xeon).", "single point with HSE06 (374 atoms): 151 s on one H100.", "single point with LAK, 2 runs (374 atoms): 1,137 to 1,314 s each on 32 vCPUs (AMD EPYC).", "single point with PBEsol, 2 runs (374 atoms): 508 to 981 s each on 32 vCPUs (AMD EPYC, Intel Xeon)."]}